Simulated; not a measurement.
{"formula": "Y3TaO7", "space_group": "C222_1", "property": "point defect", "of": {"defect": "Y on Ta's site"}, "method": {"name": "HSE06 supercell at one k-point, with the atoms held where r²SCAN left them after a search in PBEsol, and corrected for its size", "program": "VASP 6.6.1, with our DFT code for the band gap and the permittivities, and pydefect 0.10.1 for the correction", "known_error": "This sort of defect wasn't checked systematically, but donors' levels deeper than 0.1 eV were 0.3 eV from measured ones on average, and anion vacancies' 0.5 eV; it binds localised holes less deeply than our study in r²SCAN, by up to 2 eV in the widest gaps."}, "notes": ["Charges from +2 to −2 were calculated, in a supercell of 66 atoms whose images lie 9.8 Å apart. There, at one mean-value k-point, away from Γ, VASP relaxed twelve defect structures with PBEsol, and then, with r²SCAN, the best at each charge that the defect held. A relaxation stops, often at its first step in the second functional, once it is predicted to gain under 4 meV more in the first or 8 meV in the second, and that gain is counted. One that runs out of steps may have up to 50 meV left. The size correction (after Kumagai and Oba) uses a static permittivity of 22 to 24 by axis.", "This Y has no valence electron left to give once the defect's charge is −2, so at 0 the further holes are on the host's atoms, some of which may have formed a new bond. Only the nearest neighbours are listed, so longer bonds may be left out.", "The remaining notes are on the crystal's structure and ground state.", "In a wide-gap oxide of Ti, V, Nb, Ta, Mo or W, the gap in r²SCAN is typically 0 to 15% below the measured edge of absorption, by our tests."], "caution": "Some of these results are doubtful; see the notes after them.", "values": {"host_band_gap_eV": 5.15, "stable_charges": [0, -1, -2], "transition_levels": [{"charges": "0/-1", "above_valence_band_eV": 0.89, "below_conduction_band_eV": 4.26}, {"charges": "-1/-2", "above_valence_band_eV": 0.94, "below_conduction_band_eV": 4.21}]}, "structure": {"cell": {"a": 7.505, "b": 10.491, "c": 7.432}, "sites": [["Y", "4a", -0.0324, 0, 0], ["Y", "8c", 0.2328, 0.2675, 0.2579], ["Ta", "4a", 0.4982, 0, 0], ["O", "4b", 0, 0.1396, 0.25], ["O", "4b", 0, 0.433, 0.25], ["O", "4b", 0, 0.8712, 0.25], ["O", "8c", 0.1804, 0.3717, 0.5425], ["O", "8c", 0.2046, 0.3772, 0.9755]], "relaxed_in": "r²SCAN", "starting_structure": "a measured one from the Crystallography Open Database"}, "ground_state": {"method": "r²SCAN", "program": "our DFT code", "energy_above_hull_meV_per_atom": 0, "magnetic_order": "none"}, "notes_on_the_results": {"notes": ["VASP then ran HSE06 on three of the defect's structures and on the perfect cell, with the atoms held. Those are the states that were stable in r²SCAN or might become so, and the hybrid hasn't tested any other charge. The valence-band top is the perfect cell's highest level, moved by r²SCAN's step from its k-point to the true top, and the gap of 5.1 eV is HSE06's by our DFT code. These values leave out spin–orbit coupling, which narrows the ground state's gap by 0.07 eV.", "As the Fermi level rises through the gap, the defect's charge goes from 0 to −1, then −2. (0/−1) lies 0.89 eV above the valence-band top and 4.26 eV below the conduction-band bottom. (−1/−2) lies 0.94 eV above the valence-band top and 4.21 eV below the conduction-band bottom. No positive state was found to be stable in the gap.", "Counting from the valence-band top, the study from r²SCAN's energies, in the same gap, has (0/−1) unsettled at 0.33 eV; (−1/−2) at 1.30 eV. That study's energy at a charge of −1 isn't plain r²SCAN's, whose self-interaction tends to spread a carrier. The trapped hole's energy is taken from its orbital, as calculated in the same structure without that carrier.", "At a charge of −2, it has 6 O at 2.15 to 2.22 Å, where Ta had 6 O at 1.93 to 2.02 Å. At a charge of −1, with one unpaired electron and 86% of the atoms' spin on two O, it has 6 O at 2.15 to 2.26 Å, where Ta had 6 O at 1.93 to 2.02 Å. At a charge of 0, it has 6 O at 2.08 to 2.28 Å, where Ta had 6 O at 1.93 to 2.02 Å, and lies 0.3 Å off the site, and 2 O atoms have moved 0.8 Å off their sites.", "With self-interaction taken out, the study in r²SCAN traps a hole 1.30 eV from the valence-band top, at a charge of −1. Methods can differ by half an eV or more on such a carrier, even on one structure.", "The charge −1 is stable by only 0.02 eV, which is within this method's error, so it may not be stable at all. In such a compound of Ta, HSE06's gap may be too wide as well as too narrow, and the levels' depths err with it.", "Another form of this crystal is 1 meV per atom lower, so this one may be unstable to a distortion that this supercell can't hold."]}, "run_times": {"this_property": ["Our DFT code, r²SCAN single point (22 atoms, 36 k-points): 15 s on 4 vCPUs (AMD EPYC).", "Our DFT code, HSE06 single point with band energies (22 atoms, 3×3×3 k-mesh, bands at 4 k-points): 82 s on 16 vCPUs (AMD EPYC).", "Our DFT code, r²SCAN single point with band energies (22 atoms, 64 k-points, bands at 4 k-points): 20 s on 4 vCPUs (AMD EPYC).", "Our DFT code, r²SCAN DFPT Γ-point phonons, permittivity and Born charges with their ground state (22 atoms, 36 k-points, further k-points of its own for the field's response): 81 s on 16 vCPUs (AMD EPYC).", "pydefect, finite-size charge corrections, 21 runs: 2 to 4 s each on 4 vCPUs, summing to 58 s.", "Its runs, timed or not, include those on the perfect crystal, and the semilocal search for the defect's structures."]}}